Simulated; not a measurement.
{"molecule": "SiH3(nBu)", "what": "The cross section and rate for the ionisation of butylsilane by electrons, with its polarisability, in the gas", "formula": "C4H12Si", "ligands": {"nBu": "butyl"}, "about": "Each species is calculated as one molecule in vacuum, in its lowest form found. Molecules are chosen to fill series, and some have never been made.", "series": ["The ions of Si(nBu)X3, in the gas", "The ions of SiH3X, in the gas"], "method": {"structure": "The lowest form found of the neutral, a singlet, from starts that the learned potential OrbMol-v2 proposed. It was relaxed in ωB97X-D3(BJ), in PySCF.", "cross_section": "The binary-encounter-Bethe (BEB) model of Kim and Rudd (Phys. Rev. A 50, 3954), a formula with no fitted constant, on the binding and kinetic energies of Hartree–Fock orbitals from PySCF 2.15.1. Those are in def2-TZVP. The level with the largest share (98%) of the orbital that ωB97X-D3(BJ)'s ion lacks is moved to ωB97M-V's vertical ionisation energy, as is any that lies above that, and the others keep Hartree–Fock's energies, which are often too deep. The rates depend strongly on those levels, so they're rougher than the peak. It's the total over all the ions that a collision gives, but leaves out excitation followed by autoionisation. Orbitals of like energies are listed together. Atoms beyond Ne have that basis uncontracted, and SBKJC core potentials, after Huo and Kim (Chem. Phys. Lett. 319, 576). Ionisation from those cores is left out.", "on_G₀W₀'s_levels": "The same sum, on ωB97X-D3(BJ)'s orbitals in that basis, with their binding energies from PySCF's G₀W₀ (density-fitted, by analytic continuation), and with no level moved. Each estimates a band of the photoelectron spectrum, without spin–orbit coupling, though beyond about 20 eV a real band often breaks up into satellites. Levels that DFT puts deeper than 40 eV only keep DFT's energies, and are marked so. A level's make-up is Löwdin's, in the free atoms' orbitals.", "dipole_and_polarisability": "ωB97M-V without its VV10 term, in PySCF, with all electrons in x2c-TZVPPall and diffuse functions. The polarisability is the electronic part alone, from the dipole in small static fields."}, "checks_against_measurements": ["On 13 measured peak cross sections of main-group molecules (etchants, CO2 and halides of Si, Ga, Ge and Sn), BEB on Hartree–Fock's levels is off by a mean of 1.54 Å² (20.6%), and it misses the limits that were set beforehand (20% in values, 50% in their differences, and 85% of those with the right sign). Its mean signed error is -9.8%, and its largest is 3.71 Å². Its differences between related molecules are 38% off, and 10 of the 11 that are clearly not zero have the right sign. On those 13, BEB on G₀W₀'s levels is off by 22.7%, and misses the limits too. On 7 more (alcohols, oxides of nitrogen and C2H2), which are too few to judge, the two are off by 12.5% and 20.6%, or 16.1% and 19.5% with a rough value for SiMe4.", "The rates, and the cross sections away from the peak, aren't checked.", "On 240 measured photoelectron bands up to 20 eV, of 50 small closed-shell molecules with no metal (matched in order), G₀W₀ is off by a mean of 0.24 eV (1.6%) and at most 1.0 eV, which passes the limit of 3% that was set beforehand. On 58 measured first bands of closed shells, many with heavy atoms, G₀W₀ is off by a mean of 0.15 eV (1.3%) and at most 0.5 eV, which passes the limit of 3% that was set beforehand. Radicals' aren't checked.", "On 16 measured polarisabilities (of hydrides, halides, three metallocenes and OsO4), ωB97M-V is off by a mean of 0.31 Å³ (3.6%), which passes the limit of 6% that was set beforehand, as do its trends. It had no case like this one, so this counts as unchecked."], "vertical_ionisation_energy_eV": {"ωB97M-V": 10.5, "PBE0-D3(BJ)": 10.2, "r²SCAN-D4": 10.0, "B2GP-PLYP-D3(BJ)": 10.42, "CCSD(T)": 10.6}, "Hartree–Fock_orbitals_[binding_eV,kinetic_eV,electrons]": [[11.4, 30.8, 2, "moved to the ionisation energy"], [12.6, 22.3, 6], [13.0, 28.6, 2], [13.8, 26.7, 4], [14.9, 29.9, 2], [15.6, 24.5, 2], [16.0, 26.8, 2], [17.5, 22.4, 2], [19.0, 13.0, 2], [21.5, 31.5, 2], [23.5, 34.0, 2], [26.7, 34.4, 2], [29.2, 34.2, 2], [305.3, 435.9, 8]], "BEB_cross_section_Å²": {"12 eV": 0.183, "15 eV": 1.51, "20 eV": 4.95, "30 eV": 10.1, "50 eV": 14.1, "70 eV": 14.9, "100 eV": 14.3, "200 eV": 11.1, "500 eV": 6.41, "1000 eV": 3.85}, "its_peak": {"eV": 71, "Å²": 14.9}, "BEB_rate_coefficient_for_Maxwellian_electrons_m³_per_s": {"kT = 2 eV": {"value": 2.1e-16, "with_the_methods'_highest_and_lowest_ionisation_energies": [2.1e-16, 2.5e-16]}, "kT = 3 eV": {"value": 2.2e-15, "with_the_methods'_highest_and_lowest_ionisation_energies": [2.2e-15, 2.4e-15]}, "kT = 5 eV": {"value": 1.7e-14, "with_the_methods'_highest_and_lowest_ionisation_energies": [1.7e-14, 1.8e-14]}, "kT = 10 eV": {"value": 9.8e-14, "with_the_methods'_highest_and_lowest_ionisation_energies": [9.7e-14, 1e-13]}}, "on_G₀W₀'s_levels": {"G₀W₀_levels_[binding_eV,kinetic_eV,electrons,make-up]": [[10.8, 31.5, 2, "66% C 2p"], [12.0, 22.8, 2, "48% H 1s, 28% C 2p"], [12.1, 28.2, 2, "54% H 1s, 45% C 2p"], [12.2, 18.4, 2, "60% H 1s, 27% Si 3p"], [12.4, 29.1, 2, "54% C 2p, 36% H 1s"], [13.1, 26.8, 4, "50% C 2p, 38% H 1s"], [13.9, 30.4, 2, "73% C 2p"], [14.9, 26.1, 4, "66% C 2p, 28% H 1s"], [16.3, 22.7, 2, "67% C 2p, 27% H 1s"], [17.6, 13.8, 2, "40% H 1s, 37% Si 3s"], [19.5, 32.2, 2, "34% H 1s, 33% C 2p"], [20.9, 34.4, 2, "41% C 2s, 30% H 1s"], [23.4, 35.1, 2, "54% C 2s, 25% H 1s"], [25.3, 34.9, 2, "65% C 2s, 24% H 1s"], [279.4, 435.5, 8, "99% C 1s", "DFT's"]], "BEB_cross_section_Å²": {"12 eV": 0.131, "15 eV": 1.94, "20 eV": 5.86, "30 eV": 11.5, "50 eV": 15.6, "70 eV": 16.3, "100 eV": 15.6, "200 eV": 12.0, "500 eV": 6.88, "1000 eV": 4.13}, "its_peak": {"eV": 69, "Å²": 16.3}, "BEB_rate_coefficient_for_Maxwellian_electrons_m³_per_s": {"kT = 2 eV": 2.6e-16, "kT = 3 eV": 2.6e-15, "kT = 5 eV": 2e-14, "kT = 10 eV": 1.1e-13}, "agreement": "Its first level, at 10.82 eV, is 3% above ωB97M-V's vertical ionisation energy. Its peak is 10% above that on Hartree–Fock's levels, and its rate at kT = 3 eV is 21% above theirs."}, "in_ωB97M-V": {"dipole_moment_D": 0.95, "mean_polarisability_Å³": 12.0}, "atoms_in_ωB97X-D3(BJ)_Å": "Si 0.000 0.000 0.000; H -1.299 -0.729 -0.003; H 0.736 -0.371 1.241; H 0.797 -0.452 -1.173; C -2.167 4.383 2.285; C -1.352 3.879 1.096; C -1.108 2.368 1.133; C -0.291 1.849 -0.057; H -1.657 4.164 3.238; H -3.158 3.900 2.321; H -2.327 5.471 2.233; H -0.378 4.399 1.062; H -1.866 4.137 0.153; H -2.082 1.846 1.169; H -0.595 2.108 2.076; H -0.800 2.095 -1.006; H 0.689 2.357 -0.096", "run_times": ["ωB97X-D3(BJ) relaxations of a neutral species, with its vibrations, and its single points in four functionals and with spin–orbit coupling, and its ions at that structure, its Hartree–Fock orbitals and its dipole in small fields, in PySCF (17 atoms): 559 s on 4 vCPUs (AMD EPYC).", "ωB97X-D3(BJ) single points of a neutral and its cation, with the neutral's Hartree–Fock orbitals and G0W0 levels, in PySCF (17 atoms): 72 s on 4 vCPUs (AMD EPYC)."]}